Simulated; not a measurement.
{"series": "on α-cristobalite SiO₂(101) with 4.9 single silanols per nm²: first HfCl₄ binds at O–H and loses Cl as HCl; then H₂O replaces the grafted group's Cl with OH, releasing HCl (three times); and in this step a precursor of Si binds at the grafted group's O–H and loses NMe₂ as HNMe₂", "what_changes": "the rest of the precursor", "about": "These values are gathered from the members' own records, and the series may have further members that aren't given here. A pair of members is compared in the methods that have both. The methods disagree on it if two put it in opposite orders, each by more than any stated margin, and it's otherwise too close to tell if one is within that margin. Signs are counted likewise. A percentage is null where the mean size is within the margin. Agreement between methods doesn't show that they're right.", "quantities": [{"quantity": "the barrier from the lowest earlier minimum on the surface to the saddle, in eV", "methods_and_checks": ["Plane-wave PAW DFT on slabs in the DFT code, with no zero-point terms. A learned potential proposed the structures, r²SCAN+rVV10 converged them, and any other method is a single point on those. This sort of step missed our check against measurements. Against 4 measured apparent activation energies, of silanes with silica's OH and of water with Al–CH₃, with zero-point terms added, r²SCAN+rVV10 was off by 0.27 eV on average (31% of their mean size), and too low in 2. On the same structures the error was 0.26 eV (30%) in HSE06-D3(BJ), 0.28 eV (33%) in rev-vdW-DF2, 0.48 eV (56%) in RPBE. Of 5 differences over 0.3 eV between those cases, r²SCAN+rVV10 had the right sign in 3, and was off by 0.45 eV (55%) on average. One reference was measured in supercritical CO₂, and one is our slope through two measured rates. No barrier of a metal precursor, or on a nitride, was checked. As a rough test of energies, one molecule's ligand exchanges in r²SCAN+rVV10 released this share of a whole cycle's measured heat, which includes the film's condensation: 72% for Al₂O₃. RPBE has no dispersion term, so can put a state that dispersion binds, as it does a large adsorbed molecule, far too high. The methods' agreement is therefore also counted without it."], "members": [{"member": "SiH(NMe₂)₃", "r²SCAN+rVV10": 0.53, "HSE06-D3(BJ)": 0.67, "rev-vdW-DF2": 0.61, "RPBE": 0.66, "ωB97M-V": 0.6}, {"member": "SiMe₃(NMe₂)", "note": "Its own record lists a doubt. It counts from the gas bound at another site. In such a lowest product the bridging O usually keeps an H, and the graft can gain a further bond to the surface, which the value includes.", "r²SCAN+rVV10": 0.7, "HSE06-D3(BJ)": 0.63, "rev-vdW-DF2": 0.55, "RPBE": 0.46, "ωB97M-V": 0.81}], "agreement": {"margin": 0.03, "all methods but RPBE": {"on_each_member's_sign": {"agree": 2, "disagree": 0}, "on_each_pair's_order": {"agree": 0, "disagree": 1}}, "all methods": {"on_each_member's_sign": {"agree": 2, "disagree": 0}, "on_each_pair's_order": {"agree": 0, "disagree": 1}}, "HSE06-D3(BJ) against r²SCAN+rVV10": {"on_each_member's_sign": {"agree": 2, "disagree": 0}, "on_each_pair's_order": {"agree": 0, "disagree": 1}, "mean_difference": 0.035, "mean_absolute_difference_as_percent_of_the_mean_size": 17.1, "mean_absolute_difference_in_changes_between_members_as_percent_of_their_mean_size": 123.5}, "rev-vdW-DF2 against r²SCAN+rVV10": {"on_each_member's_sign": {"agree": 2, "disagree": 0}, "on_each_pair's_order": {"agree": 0, "disagree": 1}, "mean_difference": -0.035, "mean_absolute_difference_as_percent_of_the_mean_size": 18.7, "mean_absolute_difference_in_changes_between_members_as_percent_of_their_mean_size": 135.3}, "ωB97M-V against r²SCAN+rVV10": {"on_each_member's_sign": {"agree": 2, "disagree": 0}, "on_each_pair's_order": {"agree": 1, "disagree": 0}, "mean_difference": 0.09, "mean_absolute_difference_as_percent_of_the_mean_size": 14.6, "mean_absolute_difference_in_changes_between_members_as_percent_of_their_mean_size": 23.5}, "RPBE against r²SCAN+rVV10": {"on_each_member's_sign": {"agree": 2, "disagree": 0}, "on_each_pair's_order": {"agree": 0, "disagree": 1}, "mean_difference": -0.055, "mean_absolute_difference_as_percent_of_the_mean_size": 30.1, "mean_absolute_difference_in_changes_between_members_as_percent_of_their_mean_size": 217.6}}}, {"quantity": "the largest rise on the whole way from the reactants to the products, any desorption included, in eV", "methods_and_checks": ["Plane-wave PAW DFT on slabs in the DFT code, with no zero-point terms. A learned potential proposed the structures, r²SCAN+rVV10 converged them, and any other method is a single point on those. This sort of step missed our check against measurements. Against 4 measured apparent activation energies, of silanes with silica's OH and of water with Al–CH₃, with zero-point terms added, r²SCAN+rVV10 was off by 0.27 eV on average (31% of their mean size), and too low in 2. On the same structures the error was 0.26 eV (30%) in HSE06-D3(BJ), 0.28 eV (33%) in rev-vdW-DF2, 0.48 eV (56%) in RPBE. Of 5 differences over 0.3 eV between those cases, r²SCAN+rVV10 had the right sign in 3, and was off by 0.45 eV (55%) on average. One reference was measured in supercritical CO₂, and one is our slope through two measured rates. No barrier of a metal precursor, or on a nitride, was checked. As a rough test of energies, one molecule's ligand exchanges in r²SCAN+rVV10 released this share of a whole cycle's measured heat, which includes the film's condensation: 72% for Al₂O₃. RPBE has no dispersion term, so can put a state that dispersion binds, as it does a large adsorbed molecule, far too high. The methods' agreement is therefore also counted without it."], "members": [{"member": "SiH(NMe₂)₃", "r²SCAN+rVV10": 0.56, "HSE06-D3(BJ)": 0.67, "rev-vdW-DF2": 0.61, "RPBE": 0.96, "ωB97M-V": 0.6}, {"member": "SiMe₃(NMe₂)", "note": "Its own record lists a doubt. It counts from the gas bound at another site. In such a lowest product the bridging O usually keeps an H, and the graft can gain a further bond to the surface, which the value includes.", "r²SCAN+rVV10": 0.7, "HSE06-D3(BJ)": 0.63, "rev-vdW-DF2": 0.55, "RPBE": 0.69, "ωB97M-V": 0.81}], "agreement": {"margin": 0.03, "all methods but RPBE": {"on_each_member's_sign": {"agree": 2, "disagree": 0}, "on_each_pair's_order": {"agree": 0, "disagree": 1}}, "all methods": {"on_each_member's_sign": {"agree": 2, "disagree": 0}, "on_each_pair's_order": {"agree": 0, "disagree": 1}}, "HSE06-D3(BJ) against r²SCAN+rVV10": {"on_each_member's_sign": {"agree": 2, "disagree": 0}, "on_each_pair's_order": {"agree": 0, "disagree": 1}, "mean_difference": 0.02, "mean_absolute_difference_as_percent_of_the_mean_size": 14.3, "mean_absolute_difference_in_changes_between_members_as_percent_of_their_mean_size": 128.6}, "rev-vdW-DF2 against r²SCAN+rVV10": {"on_each_member's_sign": {"agree": 2, "disagree": 0}, "on_each_pair's_order": {"agree": 0, "disagree": 1}, "mean_difference": -0.05, "mean_absolute_difference_as_percent_of_the_mean_size": 15.9, "mean_absolute_difference_in_changes_between_members_as_percent_of_their_mean_size": 142.9}, "ωB97M-V against r²SCAN+rVV10": {"on_each_member's_sign": {"agree": 2, "disagree": 0}, "on_each_pair's_order": {"agree": 1, "disagree": 0}, "mean_difference": 0.075, "mean_absolute_difference_as_percent_of_the_mean_size": 11.9, "mean_absolute_difference_in_changes_between_members_as_percent_of_their_mean_size": 50.0}, "RPBE against r²SCAN+rVV10": {"on_each_member's_sign": {"agree": 2, "disagree": 0}, "on_each_pair's_order": {"agree": 0, "disagree": 1}, "mean_difference": 0.195, "mean_absolute_difference_as_percent_of_the_mean_size": 32.5, "mean_absolute_difference_in_changes_between_members_as_percent_of_their_mean_size": 292.9}}}, {"quantity": "the saddle's energy from the gas, in eV", "methods_and_checks": ["Plane-wave PAW DFT on slabs in the DFT code, with no zero-point terms. A learned potential proposed the structures, r²SCAN+rVV10 converged them, and any other method is a single point on those. This sort of step missed our check against measurements. Against 4 measured apparent activation energies, of silanes with silica's OH and of water with Al–CH₃, with zero-point terms added, r²SCAN+rVV10 was off by 0.27 eV on average (31% of their mean size), and too low in 2. On the same structures the error was 0.26 eV (30%) in HSE06-D3(BJ), 0.28 eV (33%) in rev-vdW-DF2, 0.48 eV (56%) in RPBE. Of 5 differences over 0.3 eV between those cases, r²SCAN+rVV10 had the right sign in 3, and was off by 0.45 eV (55%) on average. One reference was measured in supercritical CO₂, and one is our slope through two measured rates. No barrier of a metal precursor, or on a nitride, was checked. As a rough test of energies, one molecule's ligand exchanges in r²SCAN+rVV10 released this share of a whole cycle's measured heat, which includes the film's condensation: 72% for Al₂O₃. RPBE has no dispersion term, so can put a state that dispersion binds, as it does a large adsorbed molecule, far too high. The methods' agreement is therefore also counted without it."], "members": [{"member": "SiH(NMe₂)₃", "r²SCAN+rVV10": -0.61, "HSE06-D3(BJ)": -0.5, "rev-vdW-DF2": -0.42, "RPBE": 0.96, "ωB97M-V": -0.52}, {"member": "SiMe₃(NMe₂)", "note": "Its own record lists a doubt. In such a lowest product the bridging O usually keeps an H, and the graft can gain a further bond to the surface, which the value includes.", "r²SCAN+rVV10": -0.3, "HSE06-D3(BJ)": -0.26, "rev-vdW-DF2": -0.28, "RPBE": 0.69, "ωB97M-V": -0.24}], "agreement": {"margin": 0.03, "all methods but RPBE": {"on_each_member's_sign": {"agree": 2, "disagree": 0}, "on_each_pair's_order": {"agree": 1, "disagree": 0}}, "all methods": {"on_each_member's_sign": {"agree": 0, "disagree": 2}, "on_each_pair's_order": {"agree": 0, "disagree": 1}}, "HSE06-D3(BJ) against r²SCAN+rVV10": {"on_each_member's_sign": {"agree": 2, "disagree": 0}, "on_each_pair's_order": {"agree": 1, "disagree": 0}, "mean_difference": 0.075, "mean_absolute_difference_as_percent_of_the_mean_size": 16.5, "mean_absolute_difference_in_changes_between_members_as_percent_of_their_mean_size": 22.6}, "rev-vdW-DF2 against r²SCAN+rVV10": {"on_each_member's_sign": {"agree": 2, "disagree": 0}, "on_each_pair's_order": {"agree": 1, "disagree": 0}, "mean_difference": 0.105, "mean_absolute_difference_as_percent_of_the_mean_size": 23.1, "mean_absolute_difference_in_changes_between_members_as_percent_of_their_mean_size": 54.8}, "ωB97M-V against r²SCAN+rVV10": {"on_each_member's_sign": {"agree": 2, "disagree": 0}, "on_each_pair's_order": {"agree": 1, "disagree": 0}, "mean_difference": 0.075, "mean_absolute_difference_as_percent_of_the_mean_size": 16.5, "mean_absolute_difference_in_changes_between_members_as_percent_of_their_mean_size": 9.7}, "RPBE against r²SCAN+rVV10": {"on_each_member's_sign": {"agree": 0, "disagree": 2}, "on_each_pair's_order": {"agree": 0, "disagree": 1}, "mean_difference": 1.28, "mean_absolute_difference_as_percent_of_the_mean_size": 281.3, "mean_absolute_difference_in_changes_between_members_as_percent_of_their_mean_size": 187.1}}}, {"quantity": "the adsorption energy, in eV", "methods_and_checks": ["Plane-wave PAW DFT on slabs in the DFT code, with no zero-point terms. A learned potential proposed the structures, r²SCAN+rVV10 converged them, and any other method is a single point on those. This sort of step missed our check against measurements. Against 4 measured apparent activation energies, of silanes with silica's OH and of water with Al–CH₃, with zero-point terms added, r²SCAN+rVV10 was off by 0.27 eV on average (31% of their mean size), and too low in 2. On the same structures the error was 0.26 eV (30%) in HSE06-D3(BJ), 0.28 eV (33%) in rev-vdW-DF2, 0.48 eV (56%) in RPBE. Of 5 differences over 0.3 eV between those cases, r²SCAN+rVV10 had the right sign in 3, and was off by 0.45 eV (55%) on average. One reference was measured in supercritical CO₂, and one is our slope through two measured rates. No barrier of a metal precursor, or on a nitride, was checked. As a rough test of energies, one molecule's ligand exchanges in r²SCAN+rVV10 released this share of a whole cycle's measured heat, which includes the film's condensation: 72% for Al₂O₃. RPBE has no dispersion term, so can put a state that dispersion binds, as it does a large adsorbed molecule, far too high. The methods' agreement is therefore also counted without it."], "members": [{"member": "SiH(NMe₂)₃", "r²SCAN+rVV10": -1.13, "HSE06-D3(BJ)": -1.17, "rev-vdW-DF2": -1.04, "RPBE": 0.3, "ωB97M-V": -1.11}, {"member": "SiMe₃(NMe₂)", "note": "Its own record lists a doubt. In such a lowest product the bridging O usually keeps an H, and the graft can gain a further bond to the surface, which the value includes.", "r²SCAN+rVV10": -1.01, "HSE06-D3(BJ)": -0.88, "rev-vdW-DF2": -0.83, "RPBE": 0.23, "ωB97M-V": -1.05}], "agreement": {"margin": 0.03, "all methods but RPBE": {"on_each_member's_sign": {"agree": 2, "disagree": 0}, "on_each_pair's_order": {"agree": 1, "disagree": 0}}, "all methods": {"on_each_member's_sign": {"agree": 0, "disagree": 2}, "on_each_pair's_order": {"agree": 0, "disagree": 1}}, "HSE06-D3(BJ) against r²SCAN+rVV10": {"on_each_member's_sign": {"agree": 2, "disagree": 0}, "on_each_pair's_order": {"agree": 1, "disagree": 0}, "mean_difference": 0.045, "mean_absolute_difference_as_percent_of_the_mean_size": 7.9, "mean_absolute_difference_in_changes_between_members_as_percent_of_their_mean_size": 141.7}, "rev-vdW-DF2 against r²SCAN+rVV10": {"on_each_member's_sign": {"agree": 2, "disagree": 0}, "on_each_pair's_order": {"agree": 1, "disagree": 0}, "mean_difference": 0.135, "mean_absolute_difference_as_percent_of_the_mean_size": 12.6, "mean_absolute_difference_in_changes_between_members_as_percent_of_their_mean_size": 75.0}, "ωB97M-V against r²SCAN+rVV10": {"on_each_member's_sign": {"agree": 2, "disagree": 0}, "on_each_pair's_order": {"agree": 1, "disagree": 0}, "mean_difference": -0.01, "mean_absolute_difference_as_percent_of_the_mean_size": 2.8, "mean_absolute_difference_in_changes_between_members_as_percent_of_their_mean_size": 50.0}, "RPBE against r²SCAN+rVV10": {"on_each_member's_sign": {"agree": 0, "disagree": 2}, "on_each_pair's_order": {"agree": 0, "disagree": 1}, "mean_difference": 1.33, "mean_absolute_difference_as_percent_of_the_mean_size": 124.8, "mean_absolute_difference_in_changes_between_members_as_percent_of_their_mean_size": 158.3}}}, {"quantity": "the reaction energy, in eV", "methods_and_checks": ["Plane-wave PAW DFT on slabs in the DFT code, with no zero-point terms. A learned potential proposed the structures, r²SCAN+rVV10 converged them, and any other method is a single point on those. This sort of step missed our check against measurements. Against 4 measured apparent activation energies, of silanes with silica's OH and of water with Al–CH₃, with zero-point terms added, r²SCAN+rVV10 was off by 0.27 eV on average (31% of their mean size), and too low in 2. On the same structures the error was 0.26 eV (30%) in HSE06-D3(BJ), 0.28 eV (33%) in rev-vdW-DF2, 0.48 eV (56%) in RPBE. Of 5 differences over 0.3 eV between those cases, r²SCAN+rVV10 had the right sign in 3, and was off by 0.45 eV (55%) on average. One reference was measured in supercritical CO₂, and one is our slope through two measured rates. No barrier of a metal precursor, or on a nitride, was checked. As a rough test of energies, one molecule's ligand exchanges in r²SCAN+rVV10 released this share of a whole cycle's measured heat, which includes the film's condensation: 72% for Al₂O₃. RPBE has no dispersion term, so can put a state that dispersion binds, as it does a large adsorbed molecule, far too high. The methods' agreement is therefore also counted without it."], "members": [{"member": "SiH(NMe₂)₃", "r²SCAN+rVV10": -1.42, "HSE06-D3(BJ)": -1.38, "rev-vdW-DF2": -1.27, "RPBE": -0.67, "ωB97M-V": -1.46}, {"member": "SiMe₃(NMe₂)", "note": "Its own record lists a doubt. In such a lowest product the bridging O usually keeps an H, and the graft can gain a further bond to the surface, which the value includes.", "HSE06-D3(BJ)": -1.34, "rev-vdW-DF2": -1.22, "RPBE": -0.69, "ωB97M-V": -1.34}]}]}